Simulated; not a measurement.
{"formula": "AgSc(CO3)2", "space_group": "C2/c", "property": "relaxed structure and formation energy", "method": {"name": "r²SCAN", "program": "dft", "known_error": "On oxides and halides in our tests, it missed measured formation enthalpies by 0.07 eV per atom and volumes by 1% on average. Its competing phases and elements may have used any of our builds. Put on one zero, their energies agreed within 0.13 meV per atom in nine of ten, but about one magnetic run in fifty ended in another state."}, "notes": ["A learned potential took the relaxation's first steps, and DFT finished it. No distortion of lower symmetry was looked for, except any that an order of spins or orbitals brings, so the crystal may be unstable against one.", "The hull is built from a list of measured and predicted phases of these elements, in the same method. Most of those were relaxed by a learned potential and then loosely by DFT, which in a few left the potential's cell as it was.", "In our tests the cohesive energies of 22 transition metals missed by 0.4 eV per atom on average, and a compound carries its elements' errors in proportion.", "A label such as O1 counts that element's sites, in the structure's order.", "r²SCAN puts Cu's and Ag's filled d levels too high, so such a compound's gap is typically 0.8 to 1.5 eV too narrow, and can close."], "values": {"formation_energy_eV_per_atom": -1.862, "energy_above_hull_meV_per_atom": 34, "cohesive_energy_eV_per_atom": 5.78, "band_gap_eV": 3.56, "gap_is_direct": false, "least_direct_gap_eV": 3.6, "density_g_per_cm3": 4.1, "volume_Å3_per_atom": 11.04, "magnetic_order": "none", "dimensions_of_bonding": 3, "is_polar": false, "nearest_neighbours_Å": {"C–O": 1.25, "Sc–O": 2.08, "Ag–O": 2.23}, "neighbours": {"Ag": "6 O (2 at 2.23, 2 at 2.84 and 2 at 2.86 Å, the nearest two 174° apart) [2 more O at 3.16 Å]", "Sc": "8 O at 2.08 to 2.38 Å", "C": "3 O (1 at 1.25, 1 at 1.29 and 1 at 1.30 Å)", "O1": "1 C at 1.30 Å, 2 Sc at 2.22 and 2.23 Å and 1 Ag at 2.86 Å", "O2": "1 C at 1.25 Å, 1 Sc at 2.08 Å (C–O–Sc 167°) and 1 Ag at 2.84 Å", "O3": "1 C at 1.29 Å, 1 Ag at 2.23 Å and 1 Sc at 2.38 Å"}, "shortest_distances_of_other_pairs_Å": {"Ag–C": 3.0, "Ag–Ag": 3.61, "Sc–Sc": 3.64, "Ag–Sc": 3.97}, "lowest_mixture_of_other_formulas": [{"formula": "Sc2(CO3)3", "space_group": "I2_13", "share_of_atoms": 0.7, "formation_energy_eV_per_atom": -2.26, "structure_is_by_analogy": true}, {"formula": "Ag2CO3", "space_group": "P2_1/m", "share_of_atoms": 0.3, "formation_energy_eV_per_atom": -0.85, "structure_is_from": "the Materials Project"}], "energy_above_that_mixture_meV_per_atom": -25}, "structure": {"cell": {"a": 9.02, "b": 8.055, "c": 6.825, "beta": 117.05}, "sites": [["Ag", "4e", 0, 0.0725, 0.25], ["Sc", "4e", 0, 0.5793, 0.25], ["C", "8f", 0.2346, 0.357, 0.2672], ["O", "8f", 0.0846, 0.3755, 0.1069], ["O", "8f", 0.1589, 0.2325, 0.7514], ["O", "8f", 0.2388, 0.0584, 0.5602]], "relaxed_in": "r²SCAN", "before_relaxation": {"source": "a calculated one from the Alexandria database", "space_group": "C2/c", "cell": {"a": 8.871, "b": 8.54, "c": 6.895, "beta": 116.44}, "sites": [["Ag", "4e", 0, 0.0834, 0.25], ["Sc", "4e", 0, 0.5794, 0.25], ["C", "8f", 0.2382, 0.3554, 0.2658], ["O", "8f", 0.0884, 0.386, 0.1069], ["O", "8f", 0.1641, 0.2446, 0.7531], ["O", "8f", 0.228, 0.0615, 0.5617]]}}, "notes_on_the_results": {"notes": ["Through its 6 O, Ag shares edges with 2 Sc, and corners with 4 Sc and 6 C. Through its 8 O, Sc shares edges with 2 Ag, 2 Sc and 2 C, and corners with 4 Ag and 4 C. Through its 3 O, C shares an edge with 1 Sc, and corners with 3 Ag and 2 Sc.", "The formation energy is relative to fcc Ag, hcp Sc (ferromagnetic in r²SCAN, unlike the real metal; the moments lower that metal by about 40 meV per Sc atom), graphite and O₂ molecules.", "The crystal lies 34 meV per atom above another structure of this formula, one from our own calculations in space group R-3. That structure has a formation energy of −1.895 eV per atom and 11.4 Å³ per atom, and is listed with 10 atoms in its primitive cell. On its own mesh of k-points, that structure's gap is 3.4 eV in r²SCAN.", "No moments survive from a start with parallel spins.", "The band gap is indirect, from a point near k = (0.1, 0, 0.17) to the zone-boundary point k = (0, 1, 0). The least direct gap lies at the zone-boundary point k = (0, 1, 0). Here k is in the reciprocal axes of the conventional cell."]}, "run_times": {"relaxation_and_ground_state": ["The learned potential PET-MAD, first guess at the structure, which DFT may not use (20 atoms): 17 s on 4 vCPUs (AMD EPYC).", "r²SCAN single point (20 atoms, 45 k-points, spin-polarised): 19 s on 4 vCPUs (AMD EPYC).", "r²SCAN single point (20 atoms, 175 k-points): 8 s on 16 vCPUs (AMD EPYC).", "r²SCAN relaxation (20 atoms, 45 k-points, 8 steps): 10 s on 16 vCPUs (AMD EPYC).", "r²SCAN single point with band energies (20 atoms, 45 k-points, bands at 108 k-points): 9 s on 16 vCPUs (AMD EPYC).", "r²SCAN single point with band energies, 2 runs (20 atoms, 45 k-points): 10 s (bands at 17 k-points) and 16 s (bands at 33 k-points) on 4 vCPUs (AMD EPYC).", "Together these used 11 vCPU-minutes."]}}